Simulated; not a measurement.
{"step": "SiIN(C(CH3)(NCH3))(CH3)* → Me-amd* + SiI*", "abbreviations": {"Me-amd": "N,N'-dimethylacetamidinate, C4H9N2"}, "face": "MnP-type RhSi(011)", "about": "Part of a network of reactions for the thermal atomic layer deposition of RhSi on itself. The slab was cut from the crystal at rev-vdW-DF2's lattice (a = 5.570, b = 3.107, c = 6.393 Å), and is 7.0 Å thick, with its lowest 50% of atoms held and Si outermost. In rev-vdW-DF2 it had the lowest surface energy of 38 endings of 9 low-index faces that aren't polar, each in its smallest cell, at chemical potentials midway between those of the film's equilibria with its two neighbouring solids. In rev-vdW-DF2's tests of this slab with Cl, CO and an adatom, a finer k-mesh than the energies' moved an energy of adsorption by up to 0.02 eV (1.2%), and more held layers by 0.05 eV (3.8%), where the percentages are of those energies' mean size. The film is taken to be this form of the crystal, though it may grow in another, or be amorphous.", "method": "Plane-wave PAW DFT in our DFT code. rev-vdW-DF2 made the structures and vibrations, from starts that learned potentials proposed, and r²SCAN+rVV10, optB88-vdW and RPBE are single points on those structures. optB88-vdW is close kin to rev-vdW-DF2, so their agreement shows little, and RPBE has no dispersion, so it binds large fragments too weakly. A star marks what is adsorbed. Each fragment is alone in its cell on a clean face, where a film that grows is crowded and rough. Energies are electronic, with no zero-point energy unless they say so. The slab is Rh48Si48, with its lowest 48 atoms held, in a cell of 1.58 nm² by 25 Å, with a dipole correction. Its k-mesh is 2×2 shifted for structures and 2×2 shifted for energies, which are extrapolated from a Gaussian smearing of 0.2 eV. Each energy had a search for lower electronic states. rev-vdW-DF2's also tested for a magnet, and the other methods have spin only where it found one. Wavenumbers are with the slab held still, so by the reduced mass the stretch of a bond to one of its atoms is too low, by up to about half where that atom is much the lighter. Reactants and products are each at their lowest found, and apart, from runs that aren't among those timed here. Atoms count as bonded within 1.22 times the sum of their covalent radii plus 0.1 Å, and hollows of different stacking aren't told apart.", "search": "The learned potential PET-MAD began 18 scans and 40 guesses with the bonds half made, and refined the lowest, which it also tried at 24 other places. Another learned potential climbed from 32 copies of the lowest tops. DFT tried 2 of the lowest paths, and a lower one may exist. Moves between sites and conformers are taken to be faster than the step. One calculator jumped between all these structures, which is the likely cause of any warning on its trajectory's energy.", "known_errors": ["Against 15 barriers of small molecules on Ru, Rh, Ir and NiAl, derived from measurements (three are those of functionals that match molecular beams, one of them RPBE), the mean absolute error was 0.41 eV (46% of the mean size) in rev-vdW-DF2, 0.50 (55%) in r²SCAN+rVV10, 0.35 (39%) in optB88-vdW and 0.16 (18%) in RPBE. On average rev-vdW-DF2 put the 7 from the gas 0.56 eV (77%) too low, the 5 splittings on the surface 0.29 eV (31%) too low and the 3 recombinations 0.28 eV (22%) too high. In rev-vdW-DF2, 29 differences between them of over 0.2 eV (0.87 on average) were 58% off, and 86% had the right sign. So rev-vdW-DF2 missed our pass mark (0.2 eV and 25%, with differences under 50% off and 85% right in sign). RPBE met it. Trends between faces are barely tested. No measured case had a halogen, a precursor or a large ligand, or was on Mo or a silicide.", "A random 162 steps were searched again on PET-MAD alone, about three times as hard and from another seed. In rev-vdW-DF2 its top was over 0.1 eV lower (about 14% of a typical barrier) in 24, and that much higher in 11. Only 10 of the lower ones were converged saddles that lead to the products, and those were at most 0.5 eV lower.", "As a test of the program alone, VASP made r²SCAN+rVV10 single points on the same structures for 1099 steps of smaller fragments without spin. Its barriers differed from our DFT code's by a mean 0.004 eV (0.6% of their mean size), and by at most 0.03."], "outcome": "The top is a saddle that was converged on DFT's forces, with a negative curvature along its mode. DFT relaxations from its two sides gave the structures before and after it. Those could stop at 0.05 eV/Å, so either may be a shelf and no true minimum.", "top_above_the_reactants_eV": {"rev-vdW-DF2": 0.64, "r²SCAN+rVV10": 0.76, "optB88-vdW": 0.64, "RPBE": 0.66, "range": "0.12 eV, 18% of their mean size (0.12 eV without RPBE)"}, "reaction_energy_eV": {"rev-vdW-DF2": 0.42, "r²SCAN+rVV10": 0.5, "optB88-vdW": 0.39, "RPBE": -0.01, "range": "0.51 eV, 155% of their mean size (0.11 eV without RPBE)", "signs": "too near zero to tell"}, "rates": {"about": "By transition-state theory, at kT/h over the highest in free energy of the top and the two sides, with no tunnelling, diffusion or count of equivalent paths. Where two fragments meet, a constant is per site, and is to be multiplied by both coverages. The adsorbate's atoms vibrate harmonically on a rigid slab, with imaginary modes and those under 50 cm⁻¹ raised to that, which understates the entropy of what is loosely bound.", "°C": [200, 300, 400], "forward": {"rev-vdW-DF2_zero_point_change_to_the_top_eV": -0.05, "rev-vdW-DF2_prefactor_over_the_top_at_300_°C_per_s": "8.4e+12", "log10_rate_constant_per_s": {"rev-vdW-DF2": [6.6, 7.7, 8.5], "r²SCAN+rVV10": [5.3, 6.7, 7.6], "optB88-vdW": [6.6, 7.7, 8.5], "RPBE": [6.4, 7.6, 8.4], "range": [1.3, 1.0, 0.9], "range_without_RPBE": [1.3, 1.0, 0.9]}}, "backward": {"rev-vdW-DF2_zero_point_change_to_the_top_eV": -0.03, "rev-vdW-DF2_prefactor_over_the_top_at_300_°C_per_s": "3.3e+12", "log10_rate_constant_per_s": {"rev-vdW-DF2": [10.4, 10.8, 11.1], "r²SCAN+rVV10": [10.0, 10.5, 10.8], "optB88-vdW": [10.2, 10.6, 10.9], "RPBE": [5.7, 6.9, 7.8], "range": [4.7, 3.9, 3.3], "range_without_RPBE": [0.4, 0.3, 0.3]}}}, "in_rev-vdW-DF2": {"apart": {"SiIN(C(CH3)(NCH3))(CH3)*": "N to 1 Si; Si to 2 Rh", "Me-amd*": "N to 1 Si (×2)", "SiI*": "Si to 3 Rh and 2 Si"}, "along_the_path": {"before": {"eV_against_the_top_on_the_structures_mesh": -0.16, "parting_N11–Si16_Å": 1.93, "bonded": "N to 1 Si; Si to 2 Rh and 2 Si"}, "top": {"eV_against_the_top_on_the_structures_mesh": 0.0, "parting_N11–Si16_Å": 2.59, "bonded": "N to 1 Si; N to 1 Rh; Si to 3 Rh and 2 Si"}, "after": {"eV_against_the_top_on_the_structures_mesh": -0.57, "parting_N11–Si16_Å": 4.12, "bonded": "N to 1 Si (×2); Si to 4 Rh and 2 Si"}}, "at_the_top": {"bonds_to_the_slab_Å": {"N5–Si(s)": [1.8], "N11–Rh(s)": [2.29], "Si16–Rh(s)": [2.41, 2.49, 3.02], "Si16–Si(s)": [2.46, 2.69]}, "own_bonds_Å": {"C1–N5": 1.47, "N5–C6": 1.35, "C6–C7": 1.5, "C6–N11": 1.33, "N11–C12": 1.46, "Si16–I17": 2.57}, "bader_charge_e": -0.39, "bader_charges_e": {"C1": 0.32, "N5": -1.42, "C6": 1.0, "C7": 0.02, "N11": -1.1, "C12": 0.32, "Si16": 0.69, "I17": -0.45}, "work_function_eV": {"clean": 4.84, "with_it": 4.3}, "d_band_centre_of_the_bonded_atoms_when_clean_eV": -2.07, "largest_move_of_a_slab_atom_Å": 0.23, "wavenumbers_cm-1": "45i 27 39 71 73 86 89 114 155 172 193 220 241 257 266 309 345 352 384 525 563 619 821 960 1003 1026 1078 1093 1113 1134 1171 1344 1359 1380 1407 1417 1427 1435 1440 1447 1456 1483 2902 2921 2952 2966 2983 2998 3002 3006 3076", "structure_Å": "C1 0.00 0.00 2.76; H2 0.99 0.21 3.19; H3 -0.70 -0.28 3.56; H4 0.11 -0.86 2.08; N5 -0.51 1.13 1.99; C6 -0.92 2.28 2.58; C7 -0.65 2.51 4.04; H8 -1.60 2.56 4.60; H9 -0.13 3.47 4.18; H10 -0.03 1.72 4.48; N11 -1.55 3.19 1.85; C12 -1.91 4.46 2.49; H13 -2.47 4.30 3.43; H14 -2.53 5.03 1.80; H15 -1.01 5.06 2.71; Si16 -3.79 2.15 1.07; I17 -4.21 0.99 3.33; Si(s) -0.60 1.01 0.19; Rh(s) -1.39 3.17 -0.43; Si(s) -3.58 2.90 -1.50; Rh(s) -2.93 0.69 -0.64; Rh(s) -5.55 1.61 -0.60; Si(s) -5.23 3.95 0.20"}}, "notes_on_the_results": {"doubts": ["The minimum just after the top lies 0.34 eV below the products apart, so the way back from there is that much higher."]}, "run_times": ["a search for a fragment's poses with the learned potential PET-MAD (113 atoms): 1,504 s on 16 vCPUs (AMD EPYC).", "a search for a step's saddles with the learned potential PET-MAD (113 atoms): 1,996 s on 16 vCPUs (Intel Xeon).", "rev-vdW-DF2 search for a saddle and its ends in our DFT code, with the learned potential PET-MAD choosing the steps (113 atoms): 5,164 s on 16 vCPUs (Intel Xeon).", "rev-vdW-DF2 relaxation of a slab in our DFT code (96 atoms): 34 s on 16 vCPUs (AMD EPYC).", "rev-vdW-DF2 single point on a slab in our DFT code, with a search for lower electronic states, 3 runs (96 to 113 atoms): 30 to 316 s each on 16 vCPUs (AMD EPYC).", "r²SCAN+rVV10 single point on a slab in our DFT code, with a search for lower electronic states, 2 runs (96 to 113 atoms): 138 to 464 s each on 16 vCPUs (AMD EPYC, Intel Xeon).", "optB88-vdW single point on a slab in our DFT code, with a search for lower electronic states, 2 runs (96 to 113 atoms): 26 to 84 s each on 16 vCPUs (AMD EPYC, Intel Xeon).", "RPBE single point on a slab in our DFT code, with a search for lower electronic states, 2 runs (96 to 113 atoms): 19 to 33 s each on 16 vCPUs (AMD EPYC).", "searches for saddles and their ends with a learned potential, and not DFT (113 atoms): 28 s on one shared H100.", "rev-vdW-DF2 force constants of an adsorbate by finite differences in our DFT code, 3 runs (113 atoms): 903 to 1,408 s each on 16 vCPUs (Intel Xeon)."]}